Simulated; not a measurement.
{"formula": "Rb3BP2", "space_group": "C2/c", "property": "surface energy and band edges", "of": {"face": "(1 1 -1)", "termination": "Rb, with P at 0.87 Å beneath it as cut"}, "method": {"name": "r²SCAN+rVV10 on a slab, with HSE06 for the band edges that are marked so", "program": "dft", "known_error": "In our tests on ten faces, ionisation energies were on average 0.4 eV off in HSE06 and 0.8 in r²SCAN, and up to 1.1 and 1.7 too low (MgO), and seven faces' affinities 0.3 and 0.4 eV off on average, and up to 0.9 and 1.2; the surface energy is untested."}, "notes": ["The cut breaks 12.4 Rb–P (3.41 to 3.60 Å) bonds per nm², besides 10.9 Rb–Rb (4.15 to 4.33 Å) contacts, for the two new faces together.", "The slab is bare and stoichiometric. A learned potential (PET-OMat) chose its cut and starting positions, from which r²SCAN+rVV10 relaxed it, with its middle held. A reconstruction may have been missed.", "The remaining notes are on the crystal's structure and ground state.", "The gap in r²SCAN+rVV10 is typically 20 to 30% too narrow, by our tests."], "values": {"surface_energy_J_per_m2": 0.29, "ionisation_energy_eV": 2.98, "electron_affinity_eV": 0.93, "ionisation_energy_hse06_eV": 3.2, "electron_affinity_hse06_eV": 0.76, "gap_at_face_eV": 2.05, "tensile_surface_stress_averaged_over_directions_N_per_m": 0.2, "outer_atoms_move_out_from_slab_middle_A": {"Rb": -0.27}}, "structure": {"cell": {"a": 9.472, "b": 9.154, "c": 9.412, "beta": 110.79}, "sites": [["Rb", "4e", 0, 0.1545, 0.25], ["Rb", "8f", 0.2069, 0.4493, 0.9836], ["B", "4e", 0, 0.7829, 0.25], ["P", "8f", 0.1221, 0.22, 0.6447]], "relaxed_in": "r²SCAN+rVV10", "starting_structure": "a measured one from the Crystallography Open Database", "slab": {"atoms": 36, "thickness_A": 17.8, "surface_cell": {"a": 6.59, "b": 10.02, "gamma": 77.4}}}, "ground_state": {"method": "r²SCAN+rVV10", "program": "dft", "energy_above_hull_meV_per_atom": 0, "magnetic_order": "none"}, "run_times": {"this_property": ["The learned potential PET-OMat, first guess at the structure, which DFT may not use (12 atoms): 9 s on 4 vCPUs (AMD EPYC).", "The learned potential PET-OMat, screening and relaxations of candidate slabs, 3 runs (at most 128 atoms): from 39 s (1 face) to 5.3 min (16 faces) on 16 vCPUs, summing to 6.7 min.", "r²SCAN+rVV10 relaxation in a fixed cell (24 atoms, 6 k-points, cell with vacuum, 5 steps): 26 s on 4 vCPUs (AMD EPYC 9R45).", "r²SCAN+rVV10 single point, 4 runs: from 8 s (12 atoms, 48 k-points) to 32 s (24 atoms, 8 k-points, cell with vacuum) on 4 vCPUs, summing to 59 s.", "r²SCAN+rVV10 relaxation in a fixed cell, 6 runs (cell with vacuum): from 9 s (24 atoms, 9 k-points, 5 steps) to 38 s (36 atoms, 6 k-points, 5 steps) on 16 vCPUs, summing to 2.1 min.", "r²SCAN+rVV10 single point, 6 runs (cell with vacuum): from 6 s (24 atoms, 12 k-points) to 57 s (36 atoms, 12 k-points) on 16 vCPUs, summing to 2.7 min.", "r²SCAN+rVV10 single point, 3 runs (24 atoms, 4 k-points, cell with vacuum): 26 to 31 s each on 4 vCPUs (Intel Xeon), summing to 85 s.", "r²SCAN+rVV10 single point with band energies, 3 runs (36 atoms, cell with vacuum): from 37 s (12 k-points, bands at 17 k-points) to 55 s (16 k-points, bands at 20 k-points) on 16 vCPUs (Intel Xeon), summing to 2.4 min.", "r²SCAN+rVV10 single point with band energies, 2 runs (12 atoms, 30 k-points, bands at 1 k-point): 9 s each on 4 vCPUs (Intel Xeon).", "HSE06 single point with band energies (12 atoms, 30 k-points, bands at 4 k-points): 18 s on 16 vCPUs (Intel Xeon).", "HSE06 single point, 3 runs (24 atoms, 4 k-points, cell with vacuum): 15 to 36 s each on 16 vCPUs, summing to 78 s.", "Together these used 4.4 vCPU-hours.", "These runs were for 4 cuts of its faces together."]}}